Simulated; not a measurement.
{"formula": "Cu2Cd", "space_group": "P6_3/mmc", "property": "phonon-limited electrical resistivity", "method": {"name": "Harmonic phonons and their coupling to the electrons by linear response in r²SCAN, without spin–orbit coupling, and then the Boltzmann equation, whose result our own script scales to the converged plasma energy", "program": "dft", "known_error": "In our tests it gave 0.35 to 1.6 times the measured resistivities of 37 compounds, and typically 0.85 times."}, "notes": ["The mesh of phonons stands for a supercell 15 Å wide. The electrons' smearing of 0.4 eV, with which the phonons were calculated, can hide a weak charge-density wave. For the sums over the Fermi surface, the phonons and their coupling were interpolated onto a much denser mesh.", "The resistivity that is given without an axis is the inverse of the conductivity's mean over directions, the mean free path is a mean too, and the plasma energy a root mean square.", "In our tests on 20 superconductors, λ in r²SCAN was typically 1.5 times the value inferred from experiment."], "caution": "Some of these results are doubtful; see the notes after them.", "values": {"resistivity_300K_microohm_cm": 6.9, "resistivity_by_axis_300K_microohm_cm": {"a": 6.5, "c": 8.0}, "resistivity_rise_300K_percent_per_K": 0.35, "resistivity_77K_microohm_cm": 1.3, "resistivity_of_8nm_wire_along_best_of_three_axes_300K_microohm_cm": 15, "current_weighted_mean_free_path_300K_nm": 15, "drude_lifetime_300K_fs": 14, "electronic_thermal_conductivity_by_wiedemann_franz_300K_W_per_m_K": 110, "plasma_energy_eV": 7.0, "plasma_energy_by_axis_eV": {"a": 7.3, "c": 6.6}, "root_mean_square_fermi_speed_1e6_m_per_s": 0.89, "states_of_both_spins_at_fermi_level_per_eV_per_atom": 0.34, "electron_phonon_coupling_lambda": 0.29, "transport_electron_phonon_coupling": 0.29, "phonon_energy_below_which_half_of_the_transport_coupling_lies_meV": 12, "phonon_energy_below_which_half_of_the_resistivity_at_77K_lies_meV": 11}, "structure": {"cell": {"a": 4.973, "c": 8.003}, "sites": [["Cu", "2a", 0, 0, 0], ["Cu", "6h", 0.1686, 0.3372, 0.25], ["Cd", "4f", "1/3", "2/3", 0.5616]], "relaxed_in": "r²SCAN", "starting_structure": "a calculated one from the Materials Project"}, "ground_state": {"method": "r²SCAN", "program": "dft", "energy_above_hull_meV_per_atom": 10, "magnetic_order": "none"}, "notes_on_the_results": {"notes": ["In μΩ cm, the resistivity is 1207 times the transport coupling, λ_tr, over the square of the plasma energy in eV, times 0.97 for how fully 300 K excites the phonons, and times 1.00 for the rest: the current favours the states that scatter least, and the bands change within kT of the Fermi level. The rise with temperature and the value at 77 K are by Ziman's formula, which at 77 K lay 10 to 80% above the full Boltzmann equation in our tests.", "The wire is a square one along a, the best of three directions at right angles, whose walls scatter every electron diffusely. Wires in other directions may differ: in our two tests on cubic metals, they gave up to 7% more in NiAl, and about twice as much in ReO₃.", "The mean free path isn't scaled to the converged plasma energy, and its convergence with the mesh for the Fermi surface wasn't checked. With an eighth of the points on the mesh for the Fermi surface, the resistivity comes out 4% higher, and changes by up to 6% along single directions, and the wire's differs by 5%. That is usually mostly the coarser mesh's own error, and no error bar. The full mesh's density of states is within 3% of the converged one. The phonons' own mesh wasn't refined. At q = (0.5, 0, 0) and q = (0.5, 0, 0.5) in the reciprocal axes of the cell that is given, where a distortion would double the primitive cell, the phonons are merely interpolated, so an instability there could be missed."]}, "run_times": {"this_property": ["r²SCAN single point, 2 runs (12 atoms): 6 s (75 k-points) and 16 s (700 k-points) on 4 vCPUs.", "r²SCAN relaxation (12 atoms, 320 k-points, 4 steps): 9 s on 16 vCPUs (AMD EPYC).", "r²SCAN DFPT electron–phonon coupling with its ground state, Boltzmann resistivity and Eliashberg equations (12 atoms, 144 k-points, 18-point q-mesh, 3,888-point fine k- and q-mesh): 26 min on 60 vCPUs (Intel Xeon).", "Together these used 26 vCPU-hours."]}}